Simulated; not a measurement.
{"formula": "TlPa(BO3)2", "space_group": "C2/c", "property": "band gap", "method": {"name": "HSE06, without phonons or spin–orbit coupling, but for the values that name the coupling", "program": "dft", "known_error": "In our three tests on gaps that end in an empty f level, HSE06 without spin–orbit coupling lay 0 to 1.1 eV above the measured optical gap."}, "notes": ["The change that spin–orbit coupling makes to the gap is from HSE06 made self-consistent with it.", "Coordinates of k are in the reciprocal axes of the conventional cell.", "The remaining notes are on the crystal's structure and ground state.", "Few compounds of Pa have been made, so a missing competing phase is likelier than usual."], "structure": {"cell": {"a": 8.77, "b": 10.065, "c": 6.974, "beta": 104.6}, "sites": [["Tl", "4e", 0, 0.1041, 0.25], ["Pa", "4e", 0, 0.6747, 0.25], ["B", "8f", 0.2018, 0.3929, 0.2073], ["O", "8f", 0.0902, 0.3227, 0.0695], ["O", "8f", 0.1591, 0.1674, 0.7], ["O", "8f", 0.1744, 0.4772, 0.7479]], "relaxed_in": "r²SCAN", "starting_structure": "a calculated one from the Alexandria database"}, "values": {"band_gap_eV": 4.74, "gap_type": "direct", "valence_top_at": "zone-boundary point k = (0, 1, 0)", "conduction_bottom_at": "zone-boundary point k = (0, 1, 0)", "least_direct_gap_eV": 4.74, "band_gap_with_spin_orbit_eV": 4.65, "least_direct_gap_with_spin_orbit_eV": 4.65}, "ground_state": {"method": "r²SCAN", "program": "dft", "energy_above_hull_meV_per_atom": 42, "band_gap_eV": 3.36, "band_gap_with_spin_orbit_eV": 3.25, "magnetic_order": "none"}, "run_times": {"this_property": ["HSE06 single point with band energies, 2 runs (20 atoms): 21 s (12 k-points, bands at 1 k-point) and 1.9 min (18 k-points, bands at 5 k-points) on 16 vCPUs.", "HSE06+SOC single point with band energies (20 atoms, 12 k-points, bands at 1 k-point): 4.8 min on 16 vCPUs (Intel Xeon).", "Together these used 1.9 vCPU-hours."]}}